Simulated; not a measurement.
{"formula": "Tb2FeSi2", "space_group": "C2/m", "property": "band gap", "method": {"name": "HSE06, without phonons or spin–orbit coupling", "program": "our DFT code", "known_error": "In our tests HSE06 closed several narrow gaps, of up to 0.3 eV, and an optical one of 0.75 eV. A zero can also be false where the real crystal has a lower symmetry."}, "notes": ["The remaining notes are on the crystal's structure and ground state.", "Tb is calculated as trivalent, with its 4f electrons held in the core, so their moment and levels are left out. Its PAW file is pslibrary's, regenerated with an added f projector that was set by agreement with VASP.", "r²SCAN puts the magnetic metals Cr, Fe and Co too low in energy beside many of their compounds, so one that has been made can seem unstable, most of all where that element is among its competing phases.", "r²SCAN can give a metal moments that are too large, or that the real one lacks, and can choose the wrong order."], "caution": "The crystal's structure or ground state is in some doubt; see the notes after the results.", "structure": {"cell": {"a": 10.576, "b": 4.18, "c": 10.085, "beta": 118.67}, "sites": [["Tb", "4i", -0.0013, 0, 0.1728], ["Tb", "4i", 0.1889, 0, 0.6077], ["Fe", "4i", 0.2743, 0, 0.1316], ["Si", "4i", 0.3498, 0, 0.936], ["Si", "4i", 0.4948, 0, 0.6207]], "relaxed_in": "r²SCAN", "starting_structure": "a measured one from the Crystallography Open Database"}, "values": {"band_gap_eV": 0.0}, "ground_state": {"method": "r²SCAN", "program": "our DFT code", "energy_above_hull_meV_per_atom": 28, "band_gap_eV": 0.0, "magnetic_order_without_4f_moments": "antiferromagnetic"}, "notes_on_the_results": {"notes": ["The remaining notes are on the crystal's structure and ground state.", "In its magnetic order, a distortion shifts atoms by up to 0.03 Å, which is averaged out in the structure that is given."]}, "run_times": {"this_property": ["Our DFT code, HSE06 single point with band energies (20 atoms, 48 k-points, bands at 10 k-points, spin-polarised): 23 min on 32 vCPUs (AMD EPYC).", "Our DFT code, HSE06 single point (20 atoms, 48 k-points, spin-polarised): 11 min on 32 vCPUs (AMD EPYC).", "Together these used 18 vCPU-hours."]}}